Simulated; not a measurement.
{"formula": "Sc2Ni2Zn", "space_group": "Immm", "property": "optical response and colour of a metal", "method": {"name": "r²SCAN", "program": "dft", "known_error": "In our tests on 21 metals, its reflectance near 633 nm missed the measured one by 4 percentage points in the median, but by 19 to 28 in copper, TiN and AuAl₂, and in an earlier test by 38 in VN."}, "notes": ["The spectrum is that of independent particles, without local fields or spin–orbit coupling. The free electrons' damping isn't calculated, but taken as 0.1 eV. The transitions between bands are smeared by 0.1 eV, and their lifetimes, which would smooth peaks and dips, are left out.", "A reflectance is a flat surface's at normal incidence, and the colour is that of its mirror reflection in daylight. They and ε are means over polarisations. The film is free-standing and has that mean ε, and the sunlight is AM1.5G. The sphere is far smaller than the wavelength, and a value for a range is a mean over photon energy. The dip is the lowest clear local minimum from 390 to 750 nm, and its place is only rough.", "The lowest plasmon is taken as the first energy at which ε₁ rises through zero with an ε₂ under 2, or under 5 if that zero is sharp. The strongest peak of energy loss can lie far higher. Over 8 eV ε₁ often grazes zero, so the plasmon can be many eV wide, and another zero could have counted. Its energy hasn't been tested against measurement."], "structure": {"cell": {"a": 4.079, "b": 5.139, "c": 7.465}, "sites": [["Sc", "4i", 0, 0, 0.2959], ["Ni", "4g", 0, 0.2714, 0], ["Zn", "2b", 0, 0.5, 0.5]], "relaxed_in": "r²SCAN", "starting_structure": "a calculated one from the Open Quantum Materials Database"}, "values": {"unscreened_plasma_energy_of_free_electrons_eV": 4.23, "least_unscreened_plasma_energy_over_polarisations_eV": 2.82, "polarisation_of_plasmon_and_onset": "along a", "lowest_plasmon_eV": 13.52, "interband_onset_eV": null, "reflectance_percent": {"450 nm": 49, "550 nm": 49, "633 nm": 52, "650 nm": 53}, "permittivity_at_633_nm": {"ε1": -1.6, "ε2": 18}, "dip_in_reflectance": {"wavelength_nm": 450, "reflectance_percent": 49}, "interband_ε2": {"0.5 eV": 57, "0.75 eV": 41, "1 eV": 30, "1.25 eV": 25, "1.5 eV": 22, "2 eV": 18, "3 eV": 15, "5 eV": 6.5}, "plasmonic_quality_−ε1/ε2_at_633_nm": 0.09, "colour_CIELAB": {"L*": 76, "a*": 0, "b*": 0, "C*": 0}, "sunlight_absorbed_by_an_opaque_piece_percent": 41, "daylight_through_a_10_nm_film_percent": 26, "width_of_hyperbolic_range_eV": 0.0, "absorption_of_a_small_sphere_in_water_um2_per_um3": {"400 to 700 nm": 16, "700 to 1350 nm": 5.9}, "mean_interband_ε2_from_800_to_2500_nm": 33}, "ground_state": {"method": "r²SCAN", "program": "dft", "energy_above_hull_meV_per_atom": 0, "magnetic_order": "none"}, "notes_on_the_results": {"notes": ["The free electrons' plasma energy is 4.23 eV (5.7 along a, 2.8 along b and 3.6 along c). The plasmon is given for light polarised along a, where the crystal conducts best. That polarisation's ε₁ first rises through zero at 2.04 eV, but with an ε₂ of 9.1 that is too damped to count as a plasmon. The lowest zero that is sharp, or has little loss, is the plasmon at 13.52 eV.", "For light polarised along a, the ε₂ of the transitions between bands is already over 1 at 0.3 eV, the lowest energy that is looked at, so no onset is given. A clear window, in which it stays under 1 just above the plasmon, is looked for only where the plasmon lies under 5 eV.", "At 633 nm, by axis, ε is −1.5 + 9.1i along a, −4.7 + 28i along b and 1.3 + 18i along c. Depending on the polarisation, it reflects 44% along a, 62% along b and 50% along c, a contrast of 18 points.", "The absorption of a small sphere of it in water has no strong, clear peak between 0.5 and 5 eV, but rises to 74 μm² per μm³ by 5 eV. The sphere's plasmon needs ε₁ near −3.5 and a small ε₂.", "From 0.34 eV to 3.15 eV, ε₁ is negative for one polarisation and positive for another, and that is the widest of several such stretches. But to count as hyperbolic it has to be larger in size than ε₂ in both, and no such range is 0.05 eV wide. Within that stretch it comes nearest at 1.07 eV, where ε is −21 + 17i along a, 13 + 35i along b and −16 + 35i along c."]}, "run_times": {"this_property": ["r²SCAN single point with independent-particle optics (5 atoms, 756 k-points, 45 empty bands, k·p interpolation between the k-points): 9.0 min on 4 vCPUs (AMD EPYC)."]}}